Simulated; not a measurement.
{"formula": "FeSe2", "space_group": "Pnnm", "property": "point defect", "of": {"defect": "Fe vacancy"}, "method": {"name": "r²SCAN supercell at one k-point, searched from several starting structures in PBEsol, corrected for its size, and set against HSE06's band edges", "program": "VASP 6.6.1, with our DFT code for the band edges and the permittivity, and pydefect 0.10.1 for the correction"}, "notes": ["Charges from +4 to −2 were calculated, in a supercell of 48 atoms whose images lie 9.6 Å apart. There, at one mean-value k-point, away from Γ, VASP relaxed 22 defect structures with PBEsol, and then, with r²SCAN, the best at each charge that the defect held. A relaxation stops, often at its first step in the second functional, once it is predicted to gain under 4 meV more in the first or 8 meV in the second, and that gain is counted. One that runs out of steps may have up to 50 meV left. The size correction (after Kumagai and Oba) uses a static permittivity of 18 to 27 by axis."], "caution": "Some of these results are doubtful; see the notes after them.", "values": {"host_band_gap_eV": 1.59, "stable_charges": [1, 0, -1, -2], "further_charges_may_be_stable": true, "transition_levels": [{"charges": "+1/0", "above_valence_band_eV": 0.41, "below_conduction_band_eV": 1.18}, {"charges": "0/-1", "above_valence_band_eV": 0.74, "below_conduction_band_eV": 0.85}, {"charges": "-1/-2", "above_valence_band_eV": 0.86, "below_conduction_band_eV": 0.73}], "formation_energy_with_fermi_level_at_valence_band_top_eV": {"+1": 0.52, "0": 0.93, "-1": 1.67, "-2": 2.54}, "formation_energy_with_fermi_level_in_mid_gap_eV": 0.88, "growth_for_these_energies": {"favours_the_defect": "most", "chemical_potentials_from_elements_at_0_K_eV": {"Fe": -0.96}, "in_equilibrium_with": ["the phases into which the crystal would decompose, in its place", "elemental Se", "solid Fe₄Se₅ from our own calculations"]}, "unpaired_electrons": {"+1": null, "0": 2, "-1": 1, "-2": 0}, "capture_of_a_carrier": {"charge_before": 0, "captures": "electron", "zero_phonon_line_eV": 0.85, "relaxation_energy_eV": 0.12, "mean_phonon_energy_meV": 32, "huang_rhys_factor": 3.7, "classical_barrier_to_nonradiative_capture_eV": 1.1, "emission_peak_if_radiative_eV": 0.73, "emission_width_at_300_K_eV": 0.2}}, "structure": {"cell": {"a": 4.783, "b": 5.759, "c": 3.583}, "sites": [["Fe", "2a", 0, 0, 0], ["Se", "4g", 0.2133, 0.3697, 0]], "relaxed_in": "r²SCAN", "starting_structure": "a measured one from the Crystallography Open Database"}, "ground_state": {"method": "r²SCAN", "program": "our DFT code", "energy_above_hull_meV_per_atom": 21, "magnetic_order": "none"}, "notes_on_the_results": {"notes": ["Aligned by the mean electrostatic potential, HSE06's valence-band top lies 0.50 eV below r²SCAN's, and its conduction-band bottom 0.34 eV above r²SCAN's, whose gap is 0.76 eV with the supercell's settings. Unless it is said below, a deep level stays put while those edges move, so its depth changes by that edge's shift.", "At a charge of 0, with two unpaired electrons and 46% of the atoms' spin on two Fe, its 6 nearest Se (at first 2.37 Å away) move about 0.05 Å outwards. At a charge of −1, with one unpaired electron and 46% of the atoms' spin on one Fe, its 6 nearest Se (at first 2.37 Å away) move about 0.05 Å outwards. At a charge of +1, with one unpaired electron and 36% of the atoms' spin on one Fe, its 6 nearest Se (at first 2.37 Å away) move about 0.05 Å outwards. At a charge of −2, its 6 nearest Se (at first 2.37 Å away) move by under 0.05 Å on average. At a charge of +3, with three unpaired electrons and 74% of the atoms' spin on five Fe, its 6 nearest Se (at first 2.37 Å away) move about 0.05 Å outwards.", "These energies put the crystal 21 meV per atom above its competing phases of other formulas, which is within the functional's error, so it is taken as level with them, which narrows the chemical potentials' range or fixes them.", "At a charge of 0 the defect can capture an electron from the conduction-band bottom, which frees 0.85 eV. The atoms then move, by 1.2 amu^½ Å in mass-weighted distance, and give 0.12 eV to phonons, so the emission peaks at 0.73 eV. Of that relaxation, 0.02 eV is the correction for the cell's size, mostly for the ions' polarisation beyond it. The motion and its forces are only those within the cell. By the forces that set off that motion, the phonons' mean energy is 32 meV, and so the Huang–Rhys factor is 3.7. That makes the band 0.15 eV wide at half its height in the cold, and 0.20 eV at 300 K. The two states' parabolas cross 1.1 eV up, which is the classical barrier to capture without light. Any error in HSE06's gap passes into these energies. Stiff modes rule the phonons' mean energy, so the Huang–Rhys factor is a lower bound. In our tests in GaN, this method's emission peaks were 0.15 to 0.9 eV too low.", "The spin isn't settled, since with three unpaired electrons the charge of +1 lies only about 0.07 eV higher than with one. This method has missed carriers that trap themselves on low-spin Co in its oxides, so it may miss one on Fe here, and a level near a band edge may in truth be deeper.", "The charge +2 misses being stable by 1.03 eV. But its hole is taken to move with the valence-band top from r²SCAN to HSE06, which adds 1.00 eV, while those at +3 aren't, in much the same structure. So it may be stable, and its energy and levels aren't settled. Two or more of the vacancy's holes can bond the anions around it in many ways, and the search began from few of those. In our tests on cations' vacancies a wider one lowered some states by over 1 eV, and changed the stable charges of 25 of 38, mostly by adding a positive one low in the gap. So at the charges that hold that many holes the energy may be too high, and a stable charge or a level may be missing or wrong. Whether a charge more positive than +1 is stable isn't known, since that turns on an energy that this method can't give.", "These numbers aren't settled, and are only for information. With the Fermi level at the valence-band top, the formation energy came out at 2.34 eV at a charge of +4, −0.10 eV at +3 and 1.24 eV at +2. Counted from the valence-band top, the runs put the level (+3/+1) at 0.31 eV.", "With the Fermi level less than 0.32 eV below the conduction-band bottom its energy is below zero, so it would form until it had pushed the Fermi level back.", "The level (+1/0) lies inside r²SCAN's own valence band, and would leave the gap if it moved with that edge to HSE06's. The charge −1 is stable by only 0.06 eV, which is within this method's error, so it may not be stable at all. Each charge's spin was chosen at a k-point that splits degenerate levels, and in PBEsol unless another came close there, so a higher one may be the true one. HSE06 may make the gap of a non-magnetic compound of Fe far too wide, as it does pyrite's by over 1 eV, so levels may lie nearer one edge or both than is given. The edges' error also passes into the formation energies of charged states, and of those with a shallow or localised carrier.", "The remaining notes are on the crystal's structure and ground state.", "At its size, the gap in r²SCAN is typically 20 to 40% too narrow, by our tests, and can be under half the real one."], "on_the_method": {"known_error": "This sort of defect wasn't checked systematically, but donors' levels deeper than 0.1 eV were 0.4 eV from measured ones on average, and anion vacancies' 0.6 eV; formation energies were 0.5 eV off for Schottky and Frenkel pairs, nearly all in halides, and a like calculation of neutral oxygen vacancies was 0.8 eV off."}}, "run_times": {"this_property": ["Our DFT code, r²SCAN single point (6 atoms, 90 k-points): 5 s on 4 vCPUs (AMD EPYC).", "Our DFT code, HSE06 single point with band energies (6 atoms, 192 k-points, bands at 8 k-points): 1.9 min on 16 vCPUs (AMD EPYC).", "Our DFT code, r²SCAN single point with band energies (6 atoms, 250 k-points, bands at 4 k-points): 8 s on 4 vCPUs (AMD EPYC).", "Our DFT code, r²SCAN DFPT Γ-point phonons, permittivity and Born charges with their ground state (6 atoms, 240 k-points, further k-points of its own for the field's response): 24 s on 16 vCPUs (AMD EPYC).", "pydefect, finite-size charge corrections, 27 runs: 2 to 4 s each on 4 vCPUs (AMD EPYC), summing to 61 s.", "Its runs, timed or not, include those on the perfect crystal, and any on an element, but not those behind its hull of competing phases."]}}